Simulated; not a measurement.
{"what": "Modifying a surface, as before an etch: O replaced by 2 F, on fluorinated bixbyite In₂O₃(111), with 3.4 bridging F per nm²", "coverage": "6 exchanges in the cell, which is 3.4 per nm², or 6 for each (1×1) cell of the unreconstructed face", "series": "The coverage changes, through 1, 2, 3, 4 and 6 in the cell.", "method": "Plane-wave PAW DFT in our DFT code, with a smooth cutoff centred on 570 eV, a Γ-centred 2×2 mesh, a dipole correction, and Gaussian smearing of 0.02 eV, extrapolated to zero. Slabs and gases were relaxed in r²SCAN+rVV10. RPBE, rev-vdW-DF2 and HSE06 are single points on the r²SCAN+rVV10 structures and lattice, and of those only rev-vdW-DF2 has dispersion. The cell keeps the untreated lattice, so a modified layer can be strained. Energies have no zero-point, thermal or spin–orbit terms, and none is a barrier. Each slab's energy had a search for lower electronic states, spin-polarised ones included (a lighter one in HSE06). Each gas is the lowest of a few shapes, in each functional's own lowest spin, which needn't be the measured ground state.", "starting_surface": "In₄₈F₁₂O₆₆, over 177.7 Å². The slab was cut from the bulk crystal, with 3 trilayers, of which the lowest is held. Some of the top layer's O were each exchanged for two F, at places that were sought with the learned potential PET-MAD and ranked in r²SCAN+rVV10. Its back has the same ending, which is held too.", "search": "Basin hopping with short anneals, on the learned potentials PET-MAD-XS and PET-MAD-S (1.6), which have no spin, tried 12,691 structures, with the added atoms on the surface, in its bonds and beneath it. From the lowest, 200 more were tried on another learned potential. The lowest structures from other starting surfaces were also tried here, first on a learned potential. The surface's own atoms could move, but none was added or lost beyond the exchange, which fixes only the net composition. A structure didn't count if a molecule had come off, if two like added atoms had bonded, if one lay among the held atoms, or if it stood over 6 Å above the starting top. DFT calculated 20 of them and relaxed 19, with PET-MAD-S choosing the optimiser's steps. The lowest in this cell needn't be the real surface's form, nor one that it can reach.", "known_errors": "This surface's values haven't been checked against measurements. On elemental metals, r²SCAN+rVV10 overbound 14 measured adatoms by a mean 12% of their bonds (0.41 eV), and RPBE erred by 5%. Against nine measured enthalpies of reactions among main-group gases, the bare electronic energies were off by a mean 2% (0.16 eV) in r²SCAN+rVV10, 8% in RPBE, 5% in rev-vdW-DF2 and 2% in HSE06. Against four of tungsten's fluorides, which also lack spin–orbit coupling, r²SCAN+rVV10 overbound by a mean 7% (0.9 eV). Removal energies haven't been checked against measurements, and aren't etch rates. They can jump by several eV between coverages, with how well the hole heals. Of about 1,600 whose remaining atoms another calculation also reached, a fifth were over 10% lower with the rest in its lowest known form. RPBE's removal energies can be far below the others'. In one test each on Si, TiN and HfO₂, relaxing the slabs in RPBE at its own volume raised them by 1, 5 and 19% (up to 0.65 eV), which closed under a fifth of that difference. A second search, twice as hard and from another seed, ended over 0.05 eV a cell above or below the first in 3 of 78 plain overlayers, and in 33 of 76 rebuilt layers. Those 33 differed by a median 3% of the mean reaction energy (0.04 eV), and four by over 10%. On the same structures and one k-point, VASP differed from our DFT code by a mean 0.7% in both 173 reaction energies (0.01 eV) and 100 removal energies (0.03 eV). Lower structures can still have been missed. A rebuilt layer's shift of levels depends on the structure that its search ended in, which all the methods share. In 76 such layers a second search moved it by a mean 22% (0.24 eV) in r²SCAN+rVV10, and by up to 2 eV, with a change of sign. It moved 78 plain overlayers' shifts by a mean 4%, and seven of those by 0.05 to 0.5 eV.", "lowest_structure_in_r²SCAN+rVV10": "Back bonds broken in the cell, besides those of the atoms that were exchanged: 3 (2 of them to the starting surface's bridging OH, NHₓ or F). Added atoms that lie beneath a neighbour: 2. New bonds among the surface's own atoms: 2 In–F and 1 In–O.", "reaction_energies_eV (negative is downhill)": [{"reaction": "O(surface) + 2 HF(g) → 2 F(surface) + H₂O(g)", "mean_from_the_starting_surface": {"r²SCAN+rVV10": -1.51, "RPBE": -0.78, "rev-vdW-DF2": -1.12, "HSE06": -1.15}, "methods_on_its_sign": "they agree", "mean_from_4_to_6_in_the_cell": {"r²SCAN+rVV10": -1.4, "RPBE": -0.64, "rev-vdW-DF2": -0.99, "HSE06": -1.05}}, {"reaction": "O(surface) + F₂(g) → 2 F(surface) + 1/2 O₂(g)", "mean_from_the_starting_surface": {"r²SCAN+rVV10": -4.65, "RPBE": -3.82, "rev-vdW-DF2": -4.12, "HSE06": -4.35}, "methods_on_its_sign": "they agree"}], "taking_off_an_atom": {"about": "The energy to take one atom of the surface into the gas, alone or with ligands from within 5 Å. PET-MAD-S ranked up to 12 unlike atoms that have enough within that reach, mostly with only their own and the nearest others, and DFT relaxed what the easiest of those left behind. That had no further search, so each value is an upper bound on its reaction's energy in this cell. A lone atom was taken from a modified site. Bonds and moves are net changes, since a like atom can drop into the hole. Only these products were tried.", "from_this_surface": [{"leaves_as": "InF₃(g)", "its_unpaired_electrons_in_r²SCAN+rVV10": 0, "energy_eV": {"r²SCAN+rVV10": 5.36, "RPBE": 2.47, "rev-vdW-DF2": 4.28, "HSE06": 3.84}, "methods_on_the_sign": "they agree", "bonds_cut": {"In–O": 3, "In–F": 3}, "its_ligands": "It had 3 of its 3 ligands already.", "atoms_tried": 12, "largest_move_of_the_rest_Å": 1.23}]}, "the_modified_layer": {"about": "All in r²SCAN+rVV10, as means over each group. For the surface's own atoms, two numbers are the values before and after the modification. Bonds are judged by distance. A back bond joins two of the starting surface's atoms, other than H and terminal groups, and counts as broken once it's 25% longer or another atom has gone into it. ICOHP (more negative for a stronger covalent bond, and not a bond energy) and the bond order ICOBI come from our DFT code's own, still provisional projection, and compare only between bonds of the same elements. Bader's charges are left out where their basins are in doubt. Löwdin's depend on the projection, and show only trends.", "added_atoms": [{"atoms": "5 F, bonded to 3 In", "height_over_those_Å": 0.5, "Bader_charge_e": -0.78, "Löwdin_charge_e": -0.49, "F–In": {"length_Å": 2.293, "range_Å": [2.12, 2.56], "ICOHP_eV": -2.41, "ICOBI": 0.24}}, {"atoms": "5 F, bonded to 2 In", "height_over_those_Å": 1.29, "Bader_charge_e": -0.75, "Löwdin_charge_e": -0.49, "F–In": {"length_Å": 2.15, "range_Å": [2.07, 2.27], "ICOHP_eV": -3.39, "ICOBI": 0.34}}, {"atoms": "1 F, bonded to 2 In, with at least one of those over 0.6 Å above it", "height_over_those_Å": 0.03, "Bader_charge_e": -0.79, "Löwdin_charge_e": -0.49, "F–In": {"length_Å": 2.078, "ICOHP_eV": -3.63, "ICOBI": 0.32}}, {"atoms": "1 F, bonded to 3 In, with at least one of those over 0.6 Å above it", "height_over_those_Å": -0.94, "Bader_charge_e": -0.8, "Löwdin_charge_e": -0.5, "F–In": {"length_Å": 2.361, "range_Å": [2.18, 2.57], "ICOHP_eV": -2.0, "ICOBI": 0.19}}], "lowest_and_highest_added_atom_over_the_starting_top_Å": [-2.82, 0.29], "mean_distance_to_the_nearest_like_added_atom_Å": {"F": 2.82}, "the_surface's_atoms": [{"atoms": "6 In, bonded to 1 F of the added atoms", "rise_Å": -0.03, "Bader_charge_e": [1.95, 2.0], "change_of_Löwdin_charge_e": 0.04, "back_bonds_an_atom": {"before": 5.8, "kept": 5.0, "lost_in_the_exchange": 0.8, "new": {"F": 0.2}}, "kept_back_bonds": {"to": "F, O", "length_Å": [2.218, 2.195], "ICOHP_eV": [-3.24, -3.39], "ICOBI": [0.394, 0.407]}}, {"atoms": "8 In, bonded to 2 F of the added atoms", "rise_Å": 0.12, "Bader_charge_e": [1.96, 2.05], "change_of_Löwdin_charge_e": 0.08, "back_bonds_an_atom": {"before": 5.6, "kept": 4.1, "broken": 0.4, "lost_in_the_exchange": 1.1, "new": {"F": 0.1}}, "kept_back_bonds": {"to": "F, O", "length_Å": [2.189, 2.179], "ICOHP_eV": [-3.42, -3.49], "ICOBI": [0.406, 0.41]}}, {"atoms": "2 In, bonded to 4 F of the added atoms", "rise_Å": -0.01, "Bader_charge_e": [1.91, 2.08], "change_of_Löwdin_charge_e": 0.13, "back_bonds_an_atom": {"before": 5.0, "kept": 2.5, "lost_in_the_exchange": 2.5, "new": {"O": 0.5}}, "kept_back_bonds": {"to": "O", "length_Å": [2.207, 2.168], "ICOHP_eV": [-3.22, -3.51], "ICOBI": [0.398, 0.423]}}], "broken_back_bonds_in_the_cell": 3}, "levels_eV": {"about": "The edges are the highest filled and lowest empty levels on the mesh, from the vacuum over the top face. The whole slab's are often states of its untreated back. They are a thin slab's, which may be surface states, and aren't the bulk's ionisation energy or electron affinity.", "edges": {"r²SCAN+rVV10": {"before": {"whole_slab": [-7.25, -5.48]}, "after": {"whole_slab": [-7.53, -5.74]}}, "HSE06": {"before": {"whole_slab": [-7.94, -5.2]}, "after": {"whole_slab": [-8.24, -5.48]}}}, "rise_of_the_vacuum_level_over_the_held_atoms'_potential": {"r²SCAN+rVV10": 0.3, "RPBE": 0.31, "rev-vdW-DF2": 0.3, "HSE06": 0.33}}, "other_structures": {"others_that_r²SCAN+rVV10_relaxed_to_within_0.01_to_0.2_eV_a_cell": 6, "some_with_other_sites_or_bonds (which needn't be the next lowest)": [{"r²SCAN+rVV10_energy_above_this_one_eV_a_cell": 0.2, "added_atoms": "6 F bonded to 3 In; 4 F bonded to 2 In; 1 F bonded to 2 In, with at least one of those over 0.6 Å above it; 1 F bonded to 3 In, with at least one of those over 0.6 Å above it. Broken bonds of the surface's own: 2. New ones: 1."}, {"r²SCAN+rVV10_energy_above_this_one_eV_a_cell": 0.48, "added_atoms": "7 F bonded to 2 In; 3 F bonded to 3 In; 2 F bonded to 1 In. Broken bonds of the surface's own: 0. New ones: 1."}]}, "structure": {"about": "Relaxed in r²SCAN+rVV10, in Cartesian Å, and without its 43 deepest atoms.", "cell": [[14.324, 0.0, 0.0], [-7.162, 12.405, 0.0], [0.0, 0.0, 28.0]], "added": ["F 10.10 1.51 10.93", "F 1.18 1.54 10.87", "F 3.73 2.80 10.76", "F 8.90 6.06 10.72", "F -1.37 5.14 10.36", "F -0.03 8.23 10.25", "F 6.85 1.88 10.21", "F 3.85 8.25 9.82", "F 7.54 4.15 9.60", "F 4.83 1.28 8.91", "F 11.17 1.54 8.46", "F 13.50 0.76 7.82"], "others": ["F 2.26 10.72 10.69", "F 1.86 5.09 10.48", "F -3.79 8.41 10.44", "F -5.39 11.28 10.39", "F 5.40 11.57 10.24", "F 13.14 1.73 10.19", "O 6.86 8.41 9.98", "O 5.31 5.45 9.95", "O -2.00 11.29 9.90", "In 3.34 12.27 9.69", "In 1.89 3.03 9.60", "In 0.19 0.14 9.51", "In 7.17 6.37 9.51", "O 10.67 4.15 9.51", "In 5.31 3.37 9.47", "In 9.12 2.76 9.43", "In 8.74 9.26 9.41", "In 10.58 6.27 9.35", "In 3.47 6.05 9.25", "In -0.35 12.35 9.17", "In -0.08 6.24 9.17", "In -1.80 9.35 9.15", "In 1.90 9.22 9.12", "In -1.80 3.34 9.05", "In 5.44 9.61 9.04", "In -3.71 12.07 8.96", "O 8.76 0.71 8.77", "O -1.97 7.29 8.76", "O 1.75 7.11 8.72", "O 0.22 10.33 8.66", "O 0.23 3.97 8.58", "O 8.97 7.38 8.51", "O 3.32 4.03 8.49", "O 3.60 10.61 8.47", "O 1.88 1.02 8.44", "O 7.24 10.63 8.39", "O -3.94 10.04 8.35", "O 6.99 6.02 7.41", "O 5.65 3.15 7.41", "O 8.87 3.17 7.38", "O 3.83 6.42 7.12", "O 10.79 5.86 7.10", "O 6.78 0.06 7.04", "O 5.22 9.07 6.96", "O -1.88 3.39 6.90", "O -0.20 6.26 6.89", "O -1.62 9.37 6.85", "O 1.88 9.06 6.81", "O -3.28 12.27 6.81", "In 8.72 1.15 6.54", "In -2.05 7.27 6.48", "In 8.89 6.96 6.47", "In 3.85 4.23 6.47", "In 0.20 10.44 6.47", "In 1.84 6.98 6.45", "In 7.18 4.13 6.36", "In 0.06 4.17 6.35", "In 3.54 10.32 6.29", "In -3.55 10.24 6.26", "In 10.48 3.98 6.22", "In 5.35 1.34 6.22", "In 5.62 7.08 6.20", "In 2.04 0.86 6.20", "In 6.89 10.26 6.19", "In 12.54 1.38 6.07", "O -5.57 11.14 5.82", "O 5.21 11.66 5.82", "O 0.35 2.08 5.80", "O 1.93 11.65 5.74", "O 1.98 4.91 5.71", "O -3.91 8.21 5.67", "O 3.49 2.35 5.57", "O 7.45 8.24 5.56", "O 10.52 1.82 5.54", "O 8.71 5.18 5.34", "O 7.30 2.23 5.34", "O 5.47 4.96 5.32"]}, "run_times": ["r²SCAN+rVV10 relaxation of the starting surface in our DFT code, with other functionals' single points (126 atoms): 1,311 s on 16 vCPUs (AMD EPYC).", "r²SCAN+rVV10 relaxations of a gas in our DFT code, with other functionals' single points, 5 runs (2 to 4 atoms): 143 to 1,851 s each on 8 vCPUs (AMD EPYC, Intel Xeon).", "relaxations with the treatment undone, on the learned potential PET-MAD-S (1.6): 127 s on 16 vCPUs (Intel Xeon).", "HSE06 single points in our DFT code, from r²SCAN+rVV10's states, 2 runs (126 to 132 atoms): 50 to 74 s each on one H200.", "basin hopping on the learned potentials PET-MAD-XS and PET-MAD-S (1.6), 2 runs (132 atoms): 3,850 to 5,527 s each on 16 vCPUs (AMD EPYC).", "random changes to structures, with no calculation: 13 s on 4 vCPUs (AMD EPYC).", "relaxations with a learned potential, and not DFT, 2 runs (132 atoms): 3 to 32 s each on one shared H100.", "r²SCAN+rVV10 relaxations of a coverage's candidates in our DFT code, with other functionals' single points (132 atoms): 4,440 s on 16 vCPUs (AMD EPYC).", "r²SCAN+rVV10 relaxations of the surfaces that products leave behind, in our DFT code, with other functionals' single points (128 atoms): 1,816 s on 16 vCPUs (Intel Xeon)."]}